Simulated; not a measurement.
{"formula": "Sr2CdGe2OS6", "space_group": "P-42_1m", "property": "relaxed structure and ground state", "method": {"name": "PBE", "program": "dft", "in_general": "The crystal is relaxed with density functional theory in a plane-wave PAW code, using PBE, a GGA functional, with spin. DFT starts from a learned potential's guess (PET-MAD or PET-OMat) where that lies near the starting structure, and from the starting structure too where the guess goes far. A few collinear magnetic orders are tried wherever a moment survives, and the relaxation keeps the starting symmetry unless such an order lowers it. All this is at 0 K, for perfectly ordered crystals, without zero-point energy, spin–orbit coupling, a Hubbard U or long-range dispersion forces."}, "values": {"volume_Å3_per_atom": 24.87, "density_g_per_cm3": 3.57, "formation_energy_eV_per_atom": -1.234, "band_gap_eV": 2.26, "least_direct_gap_eV": 2.32, "magnetic_order": "none"}, "structure": {"cell": {"a": 9.753, "c": 6.276}, "sites": [["Sr", "4e", 0.1558, 0.6558, 0.4888], ["Cd", "2a", 0, 0, 0], ["Ge", "4e", 0.376, 0.876, 0.0919], ["O", "2c", 0, 0.5, 0.7874], ["S", "4e", 0.3669, 0.8669, 0.746], ["S", "8f", 0.0629, 0.1849, 0.7347]], "relaxed_in": "PBE", "starting_structure": "a measured one from the Crystallography Open Database", "before_relaxation": {"space_group": "P-42_1m", "cell": {"a": 9.608, "c": 6.208}, "sites": [["Sr", "4e", 0.1563, 0.6563, 0.4885], ["Cd", "2a", 0, 0, 0], ["Ge", "4e", 0.3757, 0.8757, 0.0952], ["O", "2c", 0, 0.5, 0.7896], ["S", "4e", 0.3658, 0.8658, 0.75], ["S", "8f", 0.0624, 0.1842, 0.734]]}}, "measured": ["The calculation began from the structure of COD 7245028 (Tian et al., RSC Advances, 2022, doi:10.1039/D2RA02605H)."], "notes_on_the_results": {"notes": ["Relaxed Sr₂CdGe₂OS₆: space group P-42_1m, 24 atoms in the primitive cell, 24.87 Å³ per atom, 3.57 g/cm³", "Neighbours: Sr has 1 O at 2.85 Å and 7 S at 3.06 to 3.33 Å. Cd has 4 S at 2.53 Å [CdS₄ tetrahedron, angles 98 to 116°]. Ge has 1 O at 1.87 Å and 3 S (1 at 2.17 and 2 at 2.24 Å) [GeOS₃ tetrahedron, angles 100 to 118°]. O has 2 Ge at 1.87 Å (132° apart) and 2 Sr at 2.85 Å. S1 has 1 Ge at 2.17 Å and 3 Sr (2 at 3.19 and 1 at 3.33 Å). S2 has 1 Ge at 2.24 Å, 1 Cd at 2.53 Å (Ge–S–Cd 110°) and 2 Sr at 3.06 and 3.09 Å. The shortest Ge–Ge distance is 3.42 Å, Sr–Ge 3.80 Å and Cd–Ge 3.90 Å.", "Formation energy: −1.234 eV per atom, from fcc Sr (space group Fm-3m), hcp Cd (space group P6_3/mmc), Ge (space group Fd-3m), O₂ molecules and orthorhombic S₈ (space group Fddd).", "Magnetism: no moments survive from a start with parallel spins.", "Band gap (PBE): 2.26 eV, indirect, from Z to Γ. The least direct gap is 2.32 eV, at Γ."]}, "run_times": {"this_calculation": ["The learned potential PET-MAD, first guess at the structure, which DFT may not use (24 atoms): 12 s on 4 vCPUs (AMD EPYC).", "PBE single point, 2 runs (24 atoms): 22 s (72 k-points) and 69 s (16 k-points, spin-polarised) on 4 vCPUs.", "PBE relaxation (24 atoms, 16 k-points, 7 steps): 20 s on 4 vCPUs (AMD EPYC).", "PBE single point with band energies (24 atoms, 16 k-points, bands at 36 k-points): 22 s on 16 vCPUs (AMD EPYC).", "PBE single point with band energies (24 atoms, 16 k-points, bands at 23 k-points): 24 s on 4 vCPUs (AMD EPYC).", "Together these used 16 vCPU-minutes."]}}